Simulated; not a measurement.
{"film": "amorphous CaMgSi₂O₆", "guest": "Zr", "charge": "+4", "method": "Plane-wave PAW DFT in our DFT code, at Γ, in fixed periodic cells with one added atom of the guest. Many starts were proposed by a learned potential, and r²SCAN found every structure here, with a cutoff of 330 eV, coarse grids and a held total spin. Energies are single points at those structures, with a free spin and the program's search for lower electronic states, in r²SCAN, r²SCAN+rVV10 and PBEsol at 570 eV, and in HSE06 and DD-PBE0 at 510 eV. (The cutoffs are smooth, and the program's warnings quote their upper ends, 10% higher.) Another method may prefer another site, spin or path than r²SCAN's. DD-PBE0 is PBE0 with 1/ε∞ of exact exchange, here 0.38. A full shell with a wide gap was tested for a magnetic state only in r²SCAN. There is no spin–orbit coupling, and no thermal or zero-point term. A cell's highest filled and lowest empty Kohn–Sham levels are given where they lie at the guest, shifted for its images, which can put them outside the gap.", "cells": "The film is modelled by 6 periodic cells, with no surface, which were chosen from 8 for a low energy, a wide gap and few dangling bonds. First the learned potential PET-MAD-S 1.6 quenched them from the melt at a median rate of about 70 K/ps, with springs to keep hot anions from pairing. r²SCAN, in an earlier build of our DFT code, then aged each by keeping whichever of over 100 local disturbances lowered it, and r²SCAN+rVV10 relaxed it to zero stress. This record uses 2 of them.", "check_against_measurements": "This film and charge haven't been checked. In the method's main check, which it missed, singly charged ions' barriers in SiO₂ and As₂Se₃ were about a quarter too low. Six looser comparisons were from 56% too low to 31% too high, and four disputed or doubtful measurements were missed by factors of 2 to 9.", "known_errors": "Cells' barriers scatter by a median 21% of their mean. A missed chain leaves a barrier too high, and a missed site too low. Searched twice as hard from another seed, 11 barriers under 2.8 eV moved by a mean of 7% (37% at worst). Higher ones are usually too high: 11 moved by a mean of 12% (39% at worst), mostly downwards. The RPA, at r²SCAN's structures, differed from 113 full shells' barriers by a mean of 4%, and VASP's r²SCAN from 14 barriers by 1%. In cells four times as large, 9 barriers at charge +1 moved by a mean of 1.4%, and 3 other saddles weren't found again. Real films have rarer and deeper traps, and other defects, than a few small cells do.", "film_alone": {"atoms_in_a_cell": {"Ca": 11, "Mg": 11, "O": 66, "Si": 22}, "density_g_per_cm3": 2.88, "r²SCAN_permittivity_at_Γ_as_a_median_of_three_cells": {"static": 7.91, "optical": 2.63}, "gap_at_Γ_eV": {"r²SCAN": 4.8, "r²SCAN+rVV10": 4.7, "PBEsol": 4.13, "HSE06": 5.9, "DD-PBE0": 7.95}}, "definitions": "A cell's barrier is the highest top on the lowest chain of hops found that takes the guest from its lowest site to a site at least 10 Å away, and counts from the lowest site. The search, in r²SCAN, pulled the guest from the low sites in many directions, ran elastic bands between some of them, converged the saddles that mattered, and relaxed to both sides of each. The other methods were run only at the first site and r²SCAN's one or two highest tops, so they can miss their own highest. It's that atom's own barrier, with no field and no other defect. The charge is the whole cell's, and the barrier has no correction for its images. The film's strain energy is that of its atoms as they stand, with the guest taken away, over the untouched film. Its lasting change compares the last site with the first, each emptied and relaxed. Two of the film's atoms count as bonded up to 0.33 Å over their covalent radii's sum, unless both are Si, Ge, B or P and they share two or more N, O or C neighbours. A bond is listed as broken or made only if their distance also changes by over 0.5 Å, and a metal's contacts with metals, Si or Ge aren't listed.", "this_charge's_mean_energy_over_the_stablest_at_mid-gap_eV": {"r²SCAN": 0.0, "HSE06": 0.0}, "mean_barrier_eV": {"r²SCAN": 4.73, "r²SCAN+rVV10": 4.7, "PBEsol": 4.23, "HSE06": 4.78, "DD-PBE0": 4.98}, "methods_spread_percent_of_r²SCAN's": 16, "methods_agree_on_the_cells'_order": true, "rates": {"about": "log₁₀ of the rate a second of such a move, from each method's mean barrier, with an assumed prefactor of 10¹³ a second, no field, and the film and the charge unchanged. An error of 0.2 eV is 1.5 powers of ten at 400 °C.", "100 °C": {"r²SCAN": -50.9, "r²SCAN+rVV10": -50.5, "PBEsol": -44.1, "HSE06": -51.6, "DD-PBE0": -54.3, "r²SCAN's_slowest_and_fastest_cells": [-59.9, -41.8]}, "400 °C": {"r²SCAN": -22.4, "r²SCAN+rVV10": -22.2, "PBEsol": -18.7, "HSE06": -22.8, "DD-PBE0": -24.3, "r²SCAN's_slowest_and_fastest_cells": [-27.4, -17.4]}}, "by_cell": {"cell 1": {"search": "5 paths that a learned potential proposed, 276 pulls and 12 bands met 166 sites and 50 converged saddles, in 15,034 force calls, of which the last 4,935 gained little or nothing.", "barrier_eV": {"r²SCAN": 4.06, "r²SCAN+rVV10": 4.06, "PBEsol": 3.6, "HSE06": 3.97, "DD-PBE0": 4.0}, "r²SCAN": {"lowest_site": {"film's_bonds_changed": {"broken": {"Ca–O": 10, "Mg–O": 1}, "made": {"Ca–O": 10}}, "neighbours_Å": "O 2.03, O 2.10, O 2.13, O 2.17, O 2.21, O 2.28, O 2.45", "guest's_Bader_charge_e": 2.7, "cell's_moment_μB": 0, "lowest_empty_level": {"over_the_film's_valence_edge_eV": 3.16, "share_on_the_guest": 0.3}, "film's_strain_energy_eV": 9.23, "atoms_within_3.6_Å_of_the_guest_xyz": "O -0.65 -1.81 0.65; O 0.20 -0.55 -2.01; O 0.70 2.01 0.14; O 2.00 -0.75 0.34; O -1.81 0.68 1.07; O 0.56 0.22 2.20; O -2.12 -0.15 -1.23; Si 2.11 -0.30 1.97; Si -1.36 -1.01 -2.43; Si -3.01 0.62 -0.08; Mg -1.23 -0.75 2.72; Ca -0.80 2.33 2.43; Si -0.38 -3.40 0.82; Ca 2.43 -1.32 -2.20"}, "highest_top": {"distance_from_the_lowest_site_Å": 7.6, "film's_bonds_changed_since_then": {"broken": {"Ca–O": 19, "Mg–O": 3}, "made": {"Ca–O": 17, "Mg–O": 6, "Si–O": 1}}, "neighbours_Å": "O 2.00, O 2.04, O 2.13, O 2.20, O 2.22, O 2.28", "guest's_Bader_charge_e": 2.75, "cell's_moment_μB": 0, "lowest_empty_level": {"over_the_film's_valence_edge_eV": 3.09, "share_on_the_guest": 0.66}, "film's_strain_energy_eV": 14.27, "atoms_within_3.6_Å_of_the_guest_xyz": "O -0.86 -1.78 -0.29; O 0.89 0.54 -1.75; O 0.14 1.82 1.09; O -1.92 0.77 -0.77; O -0.21 -1.05 1.94; O 2.20 -0.14 0.60; Si -0.67 -2.50 1.26; Mg 2.11 1.70 1.64; Si 2.22 1.45 -2.02; Si -3.37 0.70 0.06; Si -0.15 3.38 0.66; O -0.50 3.37 -0.98; O 2.56 2.38 -0.70; O -3.17 0.42 1.62"}, "hops": [{"top_eV": 2.64, "top_is": "the highest point of a pull or a band, as no saddle converged", "neighbours_at_the_top_Å": "O 1.99, O 2.02, O 2.06, O 2.17, O 2.45, O 2.65", "next_site_eV": 0.12, "neighbours_there_Å": "O 2.06, O 2.09, O 2.10, O 2.18, O 2.20, O 2.30, O 2.55", "guest_moves_Å": 0.0, "film's_largest_move_Å": 1.0, "lesser_sites_passed": 1}, {"top_eV": 3.01, "neighbours_at_the_top_Å": "O 1.98, O 1.99, O 2.04, O 2.28, O 2.39", "next_site_eV": 0.85, "neighbours_there_Å": "O 2.00, O 2.09, O 2.16, O 2.17, O 2.23, O 2.30, O 2.70", "guest_moves_Å": 3.4, "film's_largest_move_Å": 3.6, "lesser_sites_passed": 5}, {"top_eV": 2.58, "neighbours_at_the_top_Å": "O 2.05, O 2.07, O 2.12, O 2.16, O 2.17, O 2.89, O 3.00", "next_site_eV": -0.03, "neighbours_there_Å": "O 1.96, O 2.12, O 2.13, O 2.17, O 2.21, O 2.22", "guest_moves_Å": 2.5, "film's_largest_move_Å": 2.6, "lesser_sites_passed": 2}, {"top_eV": 3.58, "neighbours_at_the_top_Å": "O 2.03, O 2.15, O 2.16, O 2.18, O 2.18, O 2.54, O 2.71", "next_site_eV": 2.16, "neighbours_there_Å": "O 2.06, O 2.06, O 2.09, O 2.12, O 2.25, O 2.25", "guest_moves_Å": 4.5, "film's_largest_move_Å": 3.4, "lesser_sites_passed": 9}, {"top_eV": 4.06, "neighbours_at_the_top_Å": "O 2.00, O 2.04, O 2.13, O 2.20, O 2.22, O 2.28", "next_site_eV": 1.65, "neighbours_there_Å": "O 2.01, O 2.05, O 2.08, O 2.08, O 2.12, O 2.98", "guest_moves_Å": 3.6, "film's_largest_move_Å": 6.1, "lesser_sites_passed": 5}, {"top_eV": 3.39, "neighbours_at_the_top_Å": "O 1.96, O 2.01, O 2.03, O 2.08, O 2.42", "next_site_eV": 2.6, "neighbours_there_Å": "O 2.00, O 2.02, O 2.04, O 2.11, O 2.16, O 2.62, O 2.97", "guest_moves_Å": 2.3, "film's_largest_move_Å": 1.5, "lesser_sites_passed": 1}], "film's_bonds_changed_at_the_end": {"broken": {"Ca–O": 19, "Mg–O": 2}, "made": {"Ca–O": 16, "Mg–O": 2}}, "lasting_change_in_the_film_eV": -0.14}}, "cell 2": {"search": "6 paths that a learned potential proposed, 972 pulls (352 of them drawing together atoms of the film that had lost a bond) and 21 bands met 678 sites and 86 converged saddles, in 57,347 force calls, of which the last 15,894 gained little or nothing.", "barrier_eV": {"r²SCAN": 5.4, "r²SCAN+rVV10": 5.34, "PBEsol": 4.85, "HSE06": 5.59, "DD-PBE0": 5.95}, "r²SCAN": {"lowest_site": {"film's_bonds_changed": {"broken": {"Ca–O": 24, "Mg–O": 14, "Si–O": 6}, "made": {"Ca–O": 28, "Mg–O": 16, "Si–O": 5}}, "neighbours_Å": "O 2.00, O 2.05, O 2.10, O 2.16, O 2.18, O 2.26", "guest's_Bader_charge_e": 2.77, "cell's_moment_μB": 0, "lowest_empty_level": {"over_the_film's_valence_edge_eV": 2.98, "share_on_the_guest": 0.41}, "film's_strain_energy_eV": 9.6, "atoms_within_3.6_Å_of_the_guest_xyz": "O -1.35 -0.87 1.21; O -0.72 1.87 -0.42; O 0.95 -1.87 0.12; O 0.83 0.78 1.84; O -0.18 -0.75 -2.04; O 1.81 0.53 -1.25; Si 1.25 -0.22 -2.58; Si -2.30 2.20 -0.67; Si -1.02 -1.98 2.37; O -3.11 0.97 0.06; Si 0.96 0.07 3.30; Mg -0.36 -3.43 -0.18; O 0.30 -1.44 3.20; Si 2.36 -2.61 0.29; Ca 1.21 3.17 1.00; O -1.94 -2.77 -1.20"}, "highest_top": {"distance_from_the_lowest_site_Å": 4.5, "film's_bonds_changed_since_then": {"broken": {"Ca–O": 23, "Mg–O": 12, "Si–O": 2}, "made": {"Ca–O": 18, "Mg–O": 12, "Si–O": 3}}, "neighbours_Å": "O 1.98, O 2.02, O 2.09, O 2.19, O 2.29, O 2.93", "guest's_Bader_charge_e": 2.66, "cell's_moment_μB": 0, "lowest_empty_level": {"over_the_film's_valence_edge_eV": 1.56, "share_on_the_guest": 0.65}, "film's_strain_energy_eV": 9.86, "atoms_within_3.6_Å_of_the_guest_xyz": "O 1.17 1.58 0.17; O -0.61 -0.20 -1.91; O -1.53 -0.54 1.32; O -0.03 -2.17 0.32; O 0.86 -0.70 2.01; Si -0.45 -1.65 1.88; O 2.40 -1.46 -0.82; Mg 1.36 2.26 -1.82; O -2.26 2.17 0.85; Si 2.10 2.08 1.50; Si -0.32 -3.24 -0.88; Si -0.47 -1.40 -3.07; O 0.27 -2.66 -2.26; O 2.51 0.77 -2.44"}, "hops": [{"top_eV": 4.58, "top_is": "the highest point of a pull or a band, as no saddle converged", "neighbours_at_the_top_Å": "O 1.91, O 1.98, O 1.98, O 2.11, O 2.48", "next_site_eV": 2.14, "neighbours_there_Å": "O 1.94, O 2.06, O 2.07, O 2.08, O 2.16, O 2.29", "guest_moves_Å": 0.9, "film's_largest_move_Å": 2.7, "lesser_sites_passed": 12}, {"top_eV": 5.05, "top_is": "the highest point of a pull or a band, as no saddle converged", "neighbours_at_the_top_Å": "O 1.94, O 2.06, O 2.06, O 2.15, O 2.20, O 2.20", "next_site_eV": 2.12, "neighbours_there_Å": "O 2.05, O 2.12, O 2.13, O 2.15, O 2.23, O 2.28", "guest_moves_Å": 0.9, "film's_largest_move_Å": 1.7, "lesser_sites_passed": 4}, {"top_eV": 5.4, "neighbours_at_the_top_Å": "O 1.98, O 2.02, O 2.09, O 2.19, O 2.29, O 2.93", "next_site_eV": 3.08, "neighbours_there_Å": "O 2.01, O 2.04, O 2.05, O 2.14, O 2.22, O 2.22", "guest_moves_Å": 3.7, "film's_largest_move_Å": 3.5, "lesser_sites_passed": 8}, {"top_eV": 5.09, "neighbours_at_the_top_Å": "O 2.07, O 2.09, O 2.09, O 2.09, O 2.13, O 2.97", "next_site_eV": 1.45, "neighbours_there_Å": "O 1.99, O 2.01, O 2.14, O 2.19, O 2.21, O 2.21", "guest_moves_Å": 4.3, "film's_largest_move_Å": 1.1, "lesser_sites_passed": 5}, {"top_eV": 3.83, "top_is": "the highest point of a pull or a band, as no saddle converged", "neighbours_at_the_top_Å": "O 1.99, O 2.02, O 2.11, O 2.17, O 2.24", "next_site_eV": 0.47, "neighbours_there_Å": "O 2.02, O 2.02, O 2.10, O 2.17, O 2.22, O 2.22", "guest_moves_Å": 0.1, "film's_largest_move_Å": 1.4}, {"top_eV": 3.96, "neighbours_at_the_top_Å": "O 1.97, O 2.08, O 2.12, O 2.21, O 2.22, O 2.84, O 2.92", "next_site_eV": 3.21, "neighbours_there_Å": "O 2.03, O 2.12, O 2.15, O 2.16, O 2.22, O 2.37, O 2.80", "guest_moves_Å": 3.0, "film's_largest_move_Å": 2.0, "lesser_sites_passed": 2}], "film's_bonds_changed_at_the_end": {"broken": {"Ca–O": 19, "Mg–O": 12, "Si–O": 2}, "made": {"Ca–O": 18, "Mg–O": 11, "Si–O": 3}}, "lasting_change_in_the_film_eV": -0.94}}}, "doubts": ["Some of these results are doubtful; see the notes after them."], "notes_on_the_results": {"doubts": ["In the single step over the highest top in cell 1, one of the film's atoms moves 3.0 Å, and the guest only 0.1 Å. That may be what frees the guest, or a lower chain may avoid it."]}, "run_times": ["further relaxations at one charge, in r²SCAN at the searches' cutoff, in our DFT code, 2 runs (111 atoms): 66 to 88 s each on one H100.", "a stretch of the search for hops, in r²SCAN at the searches' cutoff, in our DFT code, 6 runs (111 atoms): 339 to 4,241 s each on one H100.", "searches for saddles and their ends with a learned potential, and not DFT, 4 runs (111 atoms): 431 to 927 s each on one shared H100.", "saddles from proposed paths, in r²SCAN at the searches' cutoff, in our DFT code, 2 runs (111 atoms): 140 to 192 s each on one H100.", "single points in r²SCAN, with the search for lower states, in our DFT code, 8 runs (110 to 111 atoms): 124 to 582 s each on 8 vCPUs (AMD EPYC 9755).", "single points in r²SCAN, then r²SCAN+rVV10, then PBEsol, with the search for lower states, in our DFT code, 4 runs (111 atoms): 136 to 151 s each on 8 vCPUs (AMD EPYC 9755).", "single points in HSE06, then DD-PBE0, with the search for lower states, in our DFT code, 4 runs (111 atoms): 16 to 22 s each on one H100.", "relaxations of the film with the guest taken out, in r²SCAN at the searches' cutoff, in our DFT code, 2 runs (110 atoms): 662 to 676 s each on 4 vCPUs (AMD EPYC 9755).", "bands that could complete a lower chain, in r²SCAN at the searches' cutoff, in our DFT code (111 atoms): 40 s on one H100."]}